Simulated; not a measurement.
{"formula": "TbN", "space_group": "Fm-3m", "property": "the elastic constants, and the bulk, shear and Young's moduli", "method": {"name": "small strains, starting from the crystal as relaxed in AM05", "program": "VASP 6.6.1", "run_in": "AM05", "as_run": ["VASP strained the relaxed crystal, in AM05."], "in_general": "The cell is strained slightly along each independent direction, its atoms are relaxed, and the elastic constants are read from the stresses, in the ground state's own method and magnetic order. The moduli are Hill's means for a dense polycrystal at 0 K. They say how a perfect crystal gives at first, and nothing of when it yields or breaks. Our DFT code, VASP or ABINIT gives the forces and stresses, and our own scripts fit the constants to them. Outside our DFT code they also relax the atoms, and they correct VASP's stress for its cutoff.", "caveats": ["Our PAW files hold the 4f electrons of Tb in the core, as those of a trivalent ion, so its 4f moments and levels are left out unless a method treats that shell by name."]}, "notes": ["VASP strained the relaxed crystal, in AM05."], "values": {"bulk_modulus_in_GPa": 171, "shear_modulus_in_GPa": 128, "Young's_modulus_in_GPa": 307}, "structure": {"cell": {"a": 4.888}, "sites": [["Tb", "4a", 0, 0, 0], ["N", "4b", 0.5, 0.5, 0.5]], "relaxed_in": "AM05", "starting_structure": "a measured one from the Crystallography Open Database"}, "notes_on_the_results": {"notes": ["Elastic constants in GPa (atoms relaxed under strains of about 2%): C₁₁ = 358, C₁₂ = 76.9, C₄₄ = 120.", "A polycrystal, by Hill's mean: bulk modulus 171 GPa, shear modulus 128 GPa, Young's modulus 307 GPa, Poisson's ratio 0.20."]}, "run_times": {"this_calculation": ["The learned potential PET-OMat, finite-difference Hessian to precondition DFT's relaxation, 2 runs (2 atoms): 1 s each on 4 vCPUs (Intel Xeon).", "VASP, AM05 relaxation in a fixed cell for the elastic constants, 2 runs (2 atoms, 24×24×24 k-mesh, 1 step): 51 to 66 s each on 16 vCPUs.", "Together these used 31 vCPU-minutes."]}}